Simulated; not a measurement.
{"formula": "V6CuAl5", "space_group": "Immm", "property": "relaxed structure and formation energy", "method": {"name": "r²SCAN", "program": "dft", "known_error": "On magnetic metals in our tests, it missed measured formation enthalpies by 0.08 eV per atom and volumes by 2% on average. Its competing phases and elements may have used any of our builds. Put on one zero, their energies agreed within 0.13 meV per atom in nine of ten, but about one magnetic run in fifty ended in another state."}, "notes": ["A learned potential took the relaxation's first steps, and DFT finished it. No distortion of lower symmetry was looked for, except any that an order of spins or orbitals brings, so the crystal may be unstable against one.", "In our tests the cohesive energies of 22 transition metals missed by 0.4 eV per atom on average, and a compound carries its elements' errors in proportion.", "The states at the Fermi level are averaged over about 0.1 eV.", "A label such as V1 counts that element's sites, in the structure's order.", "The formation energy is relative to bcc V, fcc Cu and fcc Al.", "Our list of phases has no other structure of this formula, so none was compared.", "r²SCAN can give a metal moments that are too large, or that the real one lacks, and can choose the wrong order.", "r²SCAN's large moments on V made several metals' volumes over 5% too large in our tests."], "values": {"formation_energy_eV_per_atom": -0.318, "energy_above_hull_meV_per_atom": 0, "cohesive_energy_eV_per_atom": 4.48, "band_gap_eV": 0.0, "states_at_fermi_level_per_eV_per_atom": 0.27, "unenhanced_sommerfeld_coefficient_mJ_per_K2_per_mol_of_atoms": 0.63, "density_g_per_cm3": 4.88, "volume_Å3_per_atom": 14.29, "magnetic_order": "antiferromagnetic", "kind_of_order_is_decided_in_this_method": true, "net_moment_μB_per_formula_unit": 0.0, "dimensions_of_bonding": 3, "is_polar": false, "nearest_neighbours_Å": {"Cu–Al": 2.54, "V–Al": 2.65, "V–V": 2.65}, "neighbours": {"V1": "6 Al (2 at 2.65, 2 at 2.66 and 2 at 2.76 Å), 4 V at 2.68 Å and 2 Cu at 2.96 Å [cuboctahedron]", "V2": "4 V (2 at 2.65 and 2 at 2.68 Å), 7 Al at 2.65 to 2.91 Å and 1 Cu at 2.73 Å [cuboctahedron]", "Cu": "4 Al at 2.54 Å and 8 V (4 at 2.73 and 4 at 2.96 Å)", "Al1": "8 V (4 at 2.65 and 4 at 2.76 Å) and 4 Al at 2.73 Å [cuboctahedron]", "Al2": "2 Cu at 2.54 Å, 8 V (2 at 2.66, 2 at 2.77 and 4 at 2.91 Å) and 2 Al at 2.73 Å", "Al3": "8 V (4 at 2.65 and 4 at 2.82 Å) and 4 Al at 2.73 Å [cuboctahedron]"}, "lowest_mixture_of_other_formulas": [{"formula": "VAl", "space_group": "P2_1/m", "share_of_atoms": 0.639, "formation_energy_eV_per_atom": -0.351, "structure_is_from": "OQMD"}, {"formula": "V3Al", "space_group": "Fm-3m", "share_of_atoms": 0.241, "formation_energy_eV_per_atom": -0.278, "structure_is_from": "our own calculations"}, {"formula": "Cu9Al4", "space_group": "P-43m", "share_of_atoms": 0.12, "formation_energy_eV_per_atom": -0.23, "structure_is_from": "the Materials Project"}], "energy_above_that_mixture_meV_per_atom": 0}, "structure": {"cell": {"a": 4.026, "b": 8.125, "c": 10.488}, "sites": [["V", "4g", 0, 0.2667, 0], ["V", "8l", 0, 0.2433, 0.3319], ["Cu", "2b", 0, 0.5, 0.5], ["Al", "2c", 0.5, 0.5, 0], ["Al", "4i", 0, 0, 0.1475], ["Al", "4j", 0.5, 0, 0.3238]], "relaxed_in": "r²SCAN", "before_relaxation": {"source": "a calculated one from the Alexandria database", "space_group": "Immm", "cell": {"a": 3.843, "b": 8.226, "c": 10.583}, "sites": [["V", "4g", 0, 0.2607, 0], ["V", "8l", 0, 0.2456, 0.3319], ["Cu", "2b", 0, 0.5, 0.5], ["Al", "2c", 0.5, 0.5, 0], ["Al", "4i", 0, 0, 0.1515], ["Al", "4j", 0.5, 0, 0.3267]]}}, "notes_on_the_results": {"notes": ["The hull is built from a list of measured and predicted phases of these elements, in the same method. Most of those were relaxed by a learned potential and then loosely by DFT, which in a few left the potential's cell as it was. Where a further search of such a phase's structure and magnetic order ended lower and lowers the hull, that result counts.", "The relaxed crystal is itself among the listed phases, one from Alexandria."]}, "run_times": {"relaxation_and_ground_state": ["The learned potential PET-OMat, first guess at the structure, which DFT may not use (12 atoms): 15 s on 4 vCPUs (AMD EPYC).", "r²SCAN single point, 4 runs (12 atoms): from 11 s (288 k-points, light settings) to 19 s (72 k-points, spin-polarised) on 4 vCPUs (AMD EPYC), summing to 56 s.", "r²SCAN single point, 23 runs: from 10 s (12 atoms, 288 k-points, spin-polarised, light settings) to 33 s (24 atoms, 144 k-points, spin-polarised, light settings) on 16 vCPUs (AMD EPYC), summing to 7.2 min.", "r²SCAN relaxation, 7 runs (12 atoms, 288 k-points): from 8 s (2 steps) to 31 s (spin-polarised, 8 steps) on 16 vCPUs (AMD EPYC), summing to 2.2 min.", "r²SCAN single point, 14 runs (spin-polarised, light settings): from 31 s to 3.0 min (both of those: 12 atoms, 288 k-points) on 16 vCPUs (AMD EPYC), summing to 15 min.", "r²SCAN single point with band energies (12 atoms, 576 k-points, bands at 218 k-points, spin-polarised): 53 s on 16 vCPUs (AMD EPYC).", "Together these used 6.8 vCPU-hours."]}}